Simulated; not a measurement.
{"formula": "BaSn2As2", "space_group": "R-3m", "property": "optical response and colour of a metal", "method": {"name": "r²SCAN+rVV10", "program": "dft", "known_error": "In our tests on 21 metals, its reflectance near 633 nm missed the measured one by 4 percentage points in the median, but by 19 to 28 in copper, TiN and AuAl₂, and in an earlier test by 38 in VN."}, "notes": ["The spectrum is that of independent particles, without local fields or spin–orbit coupling. The free electrons' damping isn't calculated, but taken as 0.1 eV. The transitions between bands are smeared by 0.1 eV, and their lifetimes, which would smooth peaks and dips, are left out.", "A reflectance is a flat surface's at normal incidence, and the colour is that of its mirror reflection in daylight. They and ε are means over polarisations. The film is free-standing and has that mean ε, and the sunlight is AM1.5G. The sphere is far smaller than the wavelength, and a value for a range is a mean over photon energy.", "Local fields would change ε most for light polarised perpendicular to its layers.", "The remaining notes are on the crystal's structure and ground state.", "The ground state's two gaps alone don't show whether spin–orbit coupling has inverted the bands."], "caution": "Some of these results are doubtful; see the notes after them.", "values": {"unscreened_plasma_energy_of_free_electrons_eV": null, "polarisation_of_plasmon_and_onset": "none, as they are those of the mean ε", "lowest_plasmon_eV": null, "interband_onset_eV": null, "reflectance_percent": {"450 nm": 51, "550 nm": 53, "633 nm": 47, "650 nm": 47}, "permittivity_at_633_nm": {"ε1": 20, "ε2": 15}, "interband_ε2": {"0.5 eV": 2.5, "0.75 eV": 4.9, "1 eV": 7.5, "1.25 eV": 13, "1.5 eV": 15, "2 eV": 15, "3 eV": 26, "5 eV": 5.7}, "colour_CIELAB": {"L*": 77, "a*": -4, "b*": -1, "C*": 4}, "sunlight_absorbed_by_an_opaque_piece_percent": 52, "daylight_through_a_10_nm_film_percent": 18, "width_of_hyperbolic_range_eV": 0.0, "absorption_of_a_small_sphere_in_water_um2_per_um3": {"400 to 700 nm": 7.0, "700 to 1350 nm": 2.1}, "mean_interband_ε2_from_800_to_2500_nm": 8.8}, "structure": {"cell": {"a": 4.289, "c": 27.506}, "sites": [["Ba", "3a", 0, 0, 0], ["Sn", "6c", 0, 0, 0.2076], ["As", "6c", 0, 0, 0.4109]], "relaxed_in": "r²SCAN+rVV10", "starting_structure": "a calculated one from the Alexandria database"}, "ground_state": {"method": "r²SCAN+rVV10", "program": "dft", "energy_above_hull_meV_per_atom": 0, "magnetic_order": "none"}, "notes_on_the_results": {"notes": ["In this method it is a semimetal, whose few free carriers depend on how the Fermi level is smeared. Their plasma energy comes out about 0.3 eV (0.3 across c and 0.2 along c), which is too rough to count as a value, and the plasmon gets none either.", "Up to 8 eV, the mean ε₂ of the transitions between bands has a local peak of 27 at 2.9 eV. It is already over 1 at 0.3 eV, the lowest energy that is looked at, so no onset is given.", "At 633 nm, depending on the polarisation, it reflects 49% across c and 43% along c, a contrast of 5 points by the unrounded values.", "The absorption of a small sphere of it in water has no strong, clear peak between 0.5 and 5 eV, but rises to 70 μm² per μm³ by 5 eV. The sphere's plasmon needs ε₁ near −3.5 and a small ε₂.", "From 3.05 eV to 3.97 eV, ε₁ is negative for one polarisation and positive for another. But to count as hyperbolic it has to be larger in size than ε₂ in both, and no such range is 0.05 eV wide. Within that stretch it comes nearest at 3.55 eV, where ε is −6.7 + 20i across c and 7.5 + 22i along c.", "The remaining notes are on the crystal's structure and ground state.", "Learned potentials relaxed some other structures of this formula and put them higher, and DFT didn't calculate them, so one may still be lower.", "The ground state's bands, in r²SCAN+rVV10, touch or overlap only slightly, and that functional can close a real gap."]}, "run_times": {"this_property": ["r²SCAN+rVV10 single point with independent-particle optics (5 atoms, 400 k-points, 46 empty bands): 15 min on 4 vCPUs (AMD EPYC)."]}}